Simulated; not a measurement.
{"formula": "Co3CrO8", "space_group": "C2/m", "property": "refractive index and optical absorption", "method": {"name": "r²SCAN+U+rVV10 by independent particles, moved to HSE06's gap, without excitons, local fields, phonons or spin–orbit coupling", "program": "dft", "known_error": "We have no test on magnets, and in our tests on 54 other crystals with direct gaps over 1.2 eV, it missed the refractive index measured below the gap by 3% on average."}, "notes": ["HSE06 can hold up moments and open a false gap in a compound that is really a metal, as many with one d electron or a mixed valence are.", "The onsets share the error of HSE06's gap. In our tests on 44 magnetic insulators of 3d metals, HSE06 missed the measured gap, mostly an edge of absorption, by 0.7 eV on average, and was usually too wide.", "Coordinates of k are in the reciprocal axes of the conventional cell.", "The remaining notes are on the crystal's structure and ground state.", "In our tests on oxides, the gap in r²SCAN with a U missed measured ones by 0.5 eV on average, and was about as often too wide as too narrow.", "r²SCAN+U+rVV10 can choose the wrong magnetic order, or give one to a crystal that really has none.", "With a U, an order of the d orbitals can distort a crystal far more than it really does."], "caution": "Some of these results are doubtful; see the notes after them.", "structure": {"cell": {"a": 9.405, "b": 5.593, "c": 5.449, "beta": 122.42}, "sites": [["Co", "2a", 0, 0, 0], ["Co", "4f", 0.25, 0.25, 0.5], ["Cr", "2b", 0, 0.5, 0], ["O", "4i", 0.2352, 0, 0.2563], ["O", "4i", 0.2586, 0, 0.7323], ["O", "8j", 0.0153, 0.2477, 0.2436]], "relaxed_in": "r²SCAN+U+rVV10 (U = 2.3 eV on Co and 1 eV on Cr)", "starting_structure": "a calculated one from the Alexandria database"}, "values": {"refractive_index_at_long_wavelengths": 2.71, "electronic_permittivity": 7.36, "refractive_index_at_589_nm": 3.04, "refractive_index_at_589_nm_by_polarisation": {"at 17° from a": 2.48, "at 49° from c": 3.22, "along b": 3.34}, "birefringence_at_long_wavelengths": 0.681, "birefringence_at_589_nm": 0.858, "abbe_number": null, "onset_of_direct_absorption_at_1_per_μm_eV": 2.26, "onset_above_band_gap_eV": 0.32, "onset_of_direct_absorption_at_10_per_μm_eV": 2.92, "direct_absorption_at_589_nm_per_μm": 0, "efficiency_of_an_ideal_solar_cell_0.5_μm_thick_by_direct_absorption_percent": 15.2}, "ground_state": {"method": "r²SCAN+U+rVV10", "program": "dft", "energy_above_hull_meV_per_atom": 237, "magnetic_order": "ferrimagnetic", "kind_of_order_is_decided_in_this_method": false}, "notes_on_the_results": {"notes": ["Every transition is moved up by 1.40 eV, which makes the least direct gap 2.12 eV, as in HSE06. The band gap in HSE06 is 1.94 eV, and without phonons nothing is absorbed between the two.", "The transition across r²SCAN+U+rVV10's least direct gap, at the zone-boundary point k = (1, 0, 0), is forbidden or nearly so: its Kane energy 2|p|²/m is under 0.01 eV. The first transition at that point whose mean Kane energy is 1 eV or more lies 2.59 eV higher.", "The polarisations' onsets lie close together: their spread, from where one reaches 1 per μm to where all do, is 0.04 eV.", "Up to 9 eV, the mean ε₂, smoothed by 0.1 eV, has peaks of 9.6 at 4.0 eV and 9.9 at 5.2 eV.", "The mean index rises by 0.1806 from 656 to 486 nm, for an Abbe number of 11.3, which doesn't count, since the crystal absorbs at or near those wavelengths.", "Sunlight (AM1.5G) offers 16.0 mA/cm² above the band gap of 1.94 eV, of which a film 500 nm thick on a mirror, with no reflection at its front, absorbs 10.1 by direct transitions. With only the radiative loss of a perfect absorber with that gap, a film's efficiency would be 15.2%. That is as uncertain as the absorption near the edge.", "The shift exceeds the gap that it corrects, so the strength of the absorption near the edge is uncertain. Where that absorption is strong, the index is uncertain too, even at long wavelengths. In a magnet one shift for all transitions is crude, and those within an ion's own shell, which colour many such crystals, are missing. Local fields would lower the index and the absorption most for light polarised perpendicular to its layers. In our tests on four layered semiconductors, that index less the one within the layers was 0.2 to 0.6 too high, so a large birefringence may be half the real one, and a small one many times too small or of the wrong sign.", "The remaining notes are on the crystal's structure and ground state.", "The crystal's relaxation began in space group R-3m with 12 atoms in the primitive cell, and didn't keep that symmetry.", "Another structure of this formula, one from the Materials Project in space group P6_3mc, lies 46 meV per atom below the crystal.", "The magnetic order is undecided, since the lowest states are too close to rank with confidence.", "The gap depends on the order: in r²SCAN+U+rVV10 and on the same k-points, another state, with opposed spins and no net moment, has a gap that is 0.06 eV wider."]}, "run_times": {"this_property": ["HSE06 single point with band energies (12 atoms, 60 k-points, bands at 7 k-points, spin-polarised): 44 s on 16 vCPUs (AMD EPYC).", "r²SCAN+U+rVV10 single point with independent-particle optics (12 atoms, 400 k-points, 108 bands, k·p interpolation between the k-points, spin-polarised): 71 s on 16 vCPUs (AMD EPYC).", "r²SCAN+U+rVV10 single point with independent-particle optics (12 atoms, 400 k-points, 1 k-point for the optics, 36 empty bands, spin-polarised): 65 s on 16 vCPUs (AMD EPYC).", "Together these used 48 vCPU-minutes."]}}